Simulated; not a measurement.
{"formula": "CoPt4Cu2", "space_group": "Cmmm", "property": "electric field gradients and quadrupole couplings", "method": {"name": "r²SCAN", "program": "dft", "known_error": "These runs use the DFT code's usual PAW data, as the ground state did."}, "notes": ["The gradients are for atoms at rest. Vzz is the tensor's principal value of largest size. A coupling is the size of eQVzz/h, for the isotope's tabulated quadrupole moment Q (Stone, IAEA, INDC(NDS)-0833, 2021). A site's number counts its element's sites in the structure's order.", "Spin–orbit coupling is left out, which can move the gradients at and beside Pt. In our tests it moved some heavy elements' by next to nothing, and Bi's in Bi₂Se₃ by over half.", "The gradients are those of the magnetic state, whose order, uneven filling of the orbitals or slight distortion can give a site a gradient or an asymmetry that the structure's symmetry forbids. Where it makes a site's atoms differ, the largest is given. An NQR line leaves out the hyperfine field of that order, which would split it.", "The remaining notes are on the crystal's structure and ground state.", "r²SCAN puts the magnetic metals Cr, Fe and Co too low in energy beside many of their compounds, so one that has been made can seem unstable, most of all where that element is among its competing phases.", "r²SCAN can give a metal moments that are too large, or that the real one lacks, and can choose the wrong order."], "caution": "Some of these results are doubtful; see the notes after them.", "values": {"sites": {"Co": {"Vzz_1e21_V_per_m2": -5.22, "asymmetry": 0.39, "isotope": "59Co", "quadrupole_coupling_size_MHz": 53.0, "highest_NQR_line_MHz": 11.2}, "Pt1": {"Vzz_1e21_V_per_m2": -5.02, "asymmetry": 0.37, "Vzz_axis": "along c (towards a neighbouring Pt)"}, "Pt2": {"Vzz_1e21_V_per_m2": -3.68, "asymmetry": 0.0, "Vzz_axis": "along b (along its bonds to Cu and Pt)"}, "Cu": {"Vzz_1e21_V_per_m2": 1.84, "asymmetry": 0.27, "isotope": "63Cu", "quadrupole_coupling_size_MHz": 9.8, "highest_NQR_line_MHz": 4.96}}}, "structure": {"cell": {"a": 3.943, "b": 18.302, "c": 2.681}, "sites": [["Co", "2a", 0, 0, 0], ["Pt", "4i", 0, 0.1535, 0], ["Pt", "4j", 0, 0.4281, 0.5], ["Cu", "4j", 0, 0.2859, 0.5]], "relaxed_in": "r²SCAN", "starting_structure": "a calculated one from the Alexandria database"}, "ground_state": {"method": "r²SCAN", "program": "dft", "energy_above_hull_meV_per_atom": 92, "magnetic_order": "ferromagnetic"}, "notes_on_the_results": {"notes": ["By Löwdin's projections in the DFT code, Pt1's d orbitals hold 9.13 electrons, and dxy + dx²−y² − (dxz + dyz)/2 − dz² is +0.16, with z along the axis of Vzz; Pt2's d orbitals hold 9.03 electrons, and dxy + dx²−y² − (dxz + dyz)/2 − dz² is −0.01, with z along the axis of Vzz. These counts move charge from anions to cations, so they compare only between sites with like neighbours, and to about 0.03 electron. A positive imbalance makes Vzz more positive, but uneven p orbitals, which aren't counted, often outweigh it.", "The gradient at Pt1 and Pt2 is what is left of large parts that cancel.", "At Co and Cu, a coarser mesh of k-points may change the gradient by up to a quarter, or by 0.04 × 10²¹ V/m² where it is small.", "We haven't compared a gradient at Pt1 and Pt2 with measurement, so the known error doesn't cover it."]}, "run_times": {"this_property": ["r²SCAN single point with electric field gradients (7 atoms, 3,960 k-points, spin-polarised): 77 s on 16 vCPUs (Intel Xeon).", "r²SCAN single point with electric field gradients on a coarser k-mesh as a check (7 atoms, 2,052 k-points, spin-polarised): 78 s on 16 vCPUs (Intel Xeon).", "r²SCAN single point (7 atoms, 896 k-points, spin-polarised): 42 s on 16 vCPUs (AMD EPYC).", "Together these used 53 vCPU-minutes."]}}